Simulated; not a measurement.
{"property": "core-level binding energies and their shifts (XPS)", "surface": "hydroxylated monoclinic HfO₂(-111), with 2.3 terminal OH and 2.3 bridging OH per nm²", "species": "BuOH (butanol), adsorbed whole. Its O is bonded to 1 Hf of the surface. It donates 1 hydrogen bond.", "structure_from": "r²SCAN+rVV10 in our DFT code relaxed it, after a search with a learned potential. It's the lowest structure found in which the adsorbate stays whole, and its reactions, which may lead lower, weren't searched for. In that functional it lies at -1.62 eV from the clean slab and the free adsorbate.", "series": ["Core levels after adsorption of water and the alcohols, ROH, on hydroxylated monoclinic HfO₂(-111), with 2.3 terminal OH and 2.3 bridging OH per nm², changing the group R", "Core levels after adsorption of butyl compounds, BuX, on hydroxylated monoclinic HfO₂(-111), with 2.3 terminal OH and 2.3 bridging OH per nm², changing the head group X", "Core levels after adsorption of BuOH on hydroxylated crystalline oxides, changing the oxide", "Core levels after adsorption of BuOH on the metals, nitrides and oxides that meet in selective deposition, changing the surface"], "slab": "The slab was cut from the bulk crystal, with 3 trilayers, of which the lowest is held. Water was split on it, at places that were sought with the learned potential PET-MAD and ranked in r²SCAN+rVV10. Its back has the same ending, which is held too. Here its cell has 22 H, 79 O, 36 Hf and 4 C in all, on 1.31 nm², which makes 0.76 of the added species per nm². A terminal OH can lean over to bridge two Hf at almost no change of energy, so an adsorbate can move it. On the like face of ZrO₂ every OH is bridging.", "definition": "A binding energy is the energy that takes one electron out of that atom's core shell, with the other electrons relaxed and the nuclei held, as in the main line of an X-ray photoelectron spectrum (XPS). It counts from the clean face's vacuum level, with the substrate's own lines held where they are on the clean face, as spectra are aligned in practice. A measured spectrum counts from the sample's Fermi level, and so lies several eV lower, so it's the distances between the lines here, the substrate's included, that compare with one. A shift is this line less the other, so that a positive one is a higher binding energy. Its initial-state part is the change in the depth of the shell's Kohn–Sham level without a hole, and its final-state part is the rest, which is negative where the hole is better screened. Satellites, multiplets and vibrations are left out.", "method": "Plane-wave PAW DFT in VASP 6.6.1, in r²SCAN, HSE06 and PBEsol, all on that one structure, with a cutoff of 450 eV, real-space projectors, Gaussian smearing of 0.05 eV, the Γ point, and the Coulomb kernel cut off across the vacuum. The PAW files are H, O, Hf_sv_GW and C. Each energy is the difference of two self-consistent total energies, with and without the hole (ΔSCF). The hole is spherical and has no spin, and the rest of the core is frozen. The runs have no spin. The electron leaves the slab. Our own classical correction turns the thin slab, with a hole in every cell, into a thick solid with one hole. It treats the hole as a charge in a layered dielectric (after Komsa and Pasquarello, Phys. Rev. Lett. 110, 095505, 2013), whose permittivity is the slab's own answer to a field in r²SCAN. With a hole the bands' fillings are held, with few or no empty bands, so VASP's warnings of too few bands and of their order are expected. The energy is minimised until a step gains under 3 meV, or for at most 16 steps (twice, if those still gain over 30), in PBEsol from the ground state's orbitals, and then in each other functional from the last one's. That aims at the state which grows out of the ground state, though where the hole pulls an empty level down, electrons can drift into it. Charges are Bader's, from critic2, and count the hole's own. They're only a rough guide to a shift, since a hole makes its atom's basin swell, and the border between two atoms of one element moves easily. So a species' gain of Bader electrons overstates what the hole draws from the slab, most of all where its atom is bonded to the surface. A bond here is a distance within about 0.4 Å of the sum of two covalent radii.", "scale": "The calculation gives only differences, so each functional is made to match one measured line of each element, which no shift depends on: O 1s at 539.9 eV in H2O gas (as given by Ozaki et al., 2016); C 1s at 290.84 eV in CH4 gas (as given by Wang and Chong, 2025); Hf 4f7/2 at 14.2 eV from the Fermi level in hafnium (as given by the X-Ray Data Booklet), with HSE06 made to match r²SCAN on HfCl4 gas instead. ", "known_errors": "Our lab check was on OH, water and small molecules on oxides, half of them on TiO₂. r²SCAN missed 14 measured shifts between two lines of one element in one sample by 0.30 eV on average, or 11% of their mean size (HSE06 by 0.31 eV and PBEsol by 0.29 eV), and by 1.1 at most, and had the right sign in 14 of the 14 of 0.2 eV or more. It missed 4 distances between lines of unlike elements by 0.34 eV on average, or 0.16% (HSE06 by 0.26 eV and PBEsol by 0.53 eV), and by 0.5 at most. That met our own marks. It had no case like this one, with such a species on this sort of substrate, so these values' errors may be larger. A transition metal's own line in a compound is less sure: r²SCAN missed 6 measured shifts of Ti, Cr, Fe and Co between gases by 0.45 eV on average, or 18% (HSE06 by 0.30 eV). The scale of Hf is set in a metallic crystal, and carries over to other materials less well. On such scales r²SCAN's binding energies of gases were off from measurements by -0.1 to +0.1 eV for Sn, -1.2 to -0.3 eV for Ti, -1.1 to -0.3 eV for Cr, +0.3 to +0.4 eV for Fe and +0.2 to +0.9 eV for Co (at most 0.3%), and no other element was tested. A distance between such a line and another element's has that error too, and shifts between like compounds should be surer. On the molecules by which we chose the PAW files, r²SCAN's shifts differed on average from those of all-electron PySCF, whose whole core relaxes, by 0.03 eV for O (2%; 8 molecules; 0.05 eV in the final-state part alone), 0.05 eV for C (1%; 10 molecules; 0.03 eV in the final-state part alone) and 0.04 eV for Hf (2%; 3 molecules; 0.25 eV in the final-state part alone). In tests on a few insulators and semiconductors, a line moved by 0.03 eV on average and 0.16 at most with the holes twice as far apart, at the same coverage (21 holes, in PBEsol); by 0.03 eV on average and 0.10 at most with a thicker slab (9 holes, in PBEsol); by 0.01 eV on average and 0.08 at most with a finer k-mesh (15 holes, in PBEsol); by 0.03 eV on average and 0.13 at most with a cutoff of 600 eV and exact projectors (9 holes, in r²SCAN). Between our thin slabs of one compound, the distance of the substrate's own lines from each other varies by up to about 0.4 eV (0.7 in SrTiO₃). No shift of a surface species from a free molecule was checked against measurements, and such a one also has the error of the face's vacuum level. The lines are for this coverage, and include the field of the species in the other cells. In three PBEsol tests outside metals, a quarter of the coverage moved a line by 0.14 to 0.37 eV, or 14 to 27% of the species' change to the vacuum level. A line also depends on its structure: bonds 0.02 Å shorter moved one molecule's Hf 4f by 0.22 eV.", "substrate": {"about": "Its own lines are of a hole on one atom near the clean slab's middle, which is only 5 Å under its outermost atoms, moved by their initial-state shifts to the mean of that element's atoms there.", "binding_energy_eV": {"Hf 4f7/2": {"r²SCAN": 21.33, "HSE06": 21.31, "PBEsol": 20.97}, "O 1s": {"r²SCAN": 535.2, "HSE06": 535.2, "PBEsol": 535.35}}, "standard_deviation_of_those_atoms'_levels_in_r²SCAN_eV": {"Hf": 0.05, "O": 0.21}, "electronic_permittivity_in_the_slab's_middle_in_r²SCAN": 4.5, "change_of_the_vacuum_level_from_the_clean_face's_in_r²SCAN_eV": -0.62}, "lines": [{"line": "O 1s", "atom": "O1", "which_is": "O in BuOH, bonded to H and C, and to Hf of the surface", "atoms_like_it_with_itself": 1, "bond_lengths_ang": {"H": [1.0], "C": [1.43], "surface Hf": [2.26]}, "hydrogen_bonds": ["donated to O, 1.65 Å from the H"], "height_over_the_clean_face's_outermost_heavy_atom_ang": 0.4, "binding_energy_eV": {"r²SCAN": 537.94, "HSE06": 537.94, "PBEsol": 537.94}, "shifts": [{"from": "the substrate's own line", "eV": {"r²SCAN": 2.73, "HSE06": 2.75, "PBEsol": 2.59}, "initial-state_part_in_r²SCAN_eV": 1.34, "final-state_part_in_r²SCAN_eV": 1.39}, {"from": "free BuOH's O bonded to H and C", "eV": {"r²SCAN": -0.71, "HSE06": -0.7, "PBEsol": -0.77}, "initial-state_part_in_r²SCAN_eV": 1.16, "final-state_part_in_r²SCAN_eV": -1.87}], "in_r²SCAN": {"bader_charge_without_and_with_the_hole_e": [-1.27, -0.77], "species'_gain_of_bader_electrons_with_the_hole": 0.18, "correction_for_the_hole's_images_already_included_eV": 2.64}}, {"line": "C 1s", "atom": "C2", "which_is": "C in BuOH, bonded to 2 H, O and C", "atoms_like_it_with_itself": 1, "bond_lengths_ang": {"H": [1.09, 1.1], "O": [1.43], "C": [1.52]}, "height_over_the_clean_face's_outermost_heavy_atom_ang": 1.5, "binding_energy_eV": {"r²SCAN": 291.82, "HSE06": 291.89, "PBEsol": 291.76}, "shifts": [{"from": "free BuOH's C bonded to 2 H, O and C", "eV": {"r²SCAN": -0.26, "HSE06": -0.24, "PBEsol": -0.34}, "initial-state_part_in_r²SCAN_eV": 1.0, "final-state_part_in_r²SCAN_eV": -1.26}], "in_r²SCAN": {"bader_charge_without_and_with_the_hole_e": [0.45, -0.57], "species'_gain_of_bader_electrons_with_the_hole": 0.13, "correction_for_the_hole's_images_already_included_eV": 2.79}}, {"line": "C 1s", "atom": "C3", "which_is": "C in BuOH, bonded to 2 H and 2 C", "atoms_like_it_with_itself": 2, "bond_lengths_ang": {"H": [1.1, 1.1], "C": [1.52, 1.52]}, "height_over_the_clean_face's_outermost_heavy_atom_ang": 2.3, "binding_energy_eV": {"r²SCAN": 290.48, "HSE06": 290.52, "PBEsol": 290.47}, "shifts": [{"from": "free BuOH's C bonded to 2 H and 2 C (the mean of 2 such atoms, at 290.44 eV in r²SCAN, which lie from 290.39 to 290.48)", "eV": {"r²SCAN": 0.04, "HSE06": 0.06, "PBEsol": -0.03}, "initial-state_part_in_r²SCAN_eV": 1.12, "final-state_part_in_r²SCAN_eV": -1.08}], "in_r²SCAN": {"bader_charge_without_and_with_the_hole_e": [0.06, -1.06], "species'_gain_of_bader_electrons_with_the_hole": 0.1, "correction_for_the_hole's_images_already_included_eV": 2.9}}, {"line": "C 1s", "atom": "C4", "which_is": "C in BuOH, bonded to 3 H and C", "atoms_like_it_with_itself": 1, "bond_lengths_ang": {"H": [1.09, 1.09, 1.09], "C": [1.52]}, "height_over_the_clean_face's_outermost_heavy_atom_ang": 2.4, "binding_energy_eV": {"r²SCAN": 290.26, "HSE06": 290.29, "PBEsol": 290.22}, "shifts": [{"from": "free BuOH's C bonded to 3 H and C", "eV": {"r²SCAN": -0.16, "HSE06": -0.15, "PBEsol": -0.24}, "initial-state_part_in_r²SCAN_eV": 0.82, "final-state_part_in_r²SCAN_eV": -0.98}], "in_r²SCAN": {"bader_charge_without_and_with_the_hole_e": [0.07, -1.09], "species'_gain_of_bader_electrons_with_the_hole": 0.07, "correction_for_the_hole's_images_already_included_eV": 2.96}}, {"line": "Hf 4f7/2", "atom": "Hf5", "which_is": "surface Hf bonded to 6 O, and to O of the species", "atoms_like_it_with_itself": 1, "bond_lengths_ang": {"O": [2.06, 2.11, 2.13, 2.16, 2.17, 2.26], "species O": [2.26]}, "height_over_the_clean_face's_outermost_heavy_atom_ang": -1.8, "binding_energy_eV": {"r²SCAN": 21.47, "HSE06": 21.47, "PBEsol": 21.11}, "shifts": [{"from": "the substrate's own line", "eV": {"r²SCAN": 0.15, "HSE06": 0.17, "PBEsol": 0.14}, "initial-state_part_in_r²SCAN_eV": 0.08, "final-state_part_in_r²SCAN_eV": 0.07}], "in_r²SCAN": {"bader_charge_without_and_with_the_hole_e": [2.67, 2.82], "correction_for_the_hole's_images_already_included_eV": 2.33}}], "agreement_of_the_functionals": {"shifts_whose_sign_they_agree_on": 5, "shifts_whose_sign_they_disagree_on": 0, "other_shifts_within_0.1_eV_of_zero_in_one_or_more": 1, "their_mean_span": "0.09 eV, or 14% of the shifts' mean size"}, "clean_face's_top_atoms'_binding_energies_in_r²SCAN_eV": ["O bonded to H and Hf, 0.0 Å deep: 535.96", "Hf bonded to 7 O, 1.9 Å deep: 21.28", "Hf bonded to 7 O, 2.2 Å deep: 21.59", "O bonded to H and 2 Hf, 0.6 Å deep: 536.22", "O bonded to 3 Hf, 1.3 Å deep: 534.75", "O bonded to 3 Hf, 1.2 Å deep: 535.15", "Hf bonded to 6 O, 1.9 Å deep: 21.52", "O bonded to 4 Hf, 2.8 Å deep: 535.51", "O bonded to 3 Hf, 2.0 Å deep: 534.75", "O bonded to 3 Hf, 1.7 Å deep: 535.11", "O bonded to 3 Hf, 3.2 Å deep: 535.19"], "structure": {"about": "In Å, with z along the outward normal. The atoms with lines are numbered, and the rest of the species and the slab's nearest atoms follow.", "cell_ang": [[11.87, 0.0, 0.0], [-4.945, 11.033, 0.0], [0.0, 0.0, 25.0]], "atoms": ["O1 0.00 0.00 0.00", "C2 -0.86 -0.07 1.14", "C3 -0.66 -1.34 1.96", "C4 -0.76 -3.88 2.02", "Hf5 -0.59 0.23 -2.17", "C -1.02 -2.62 1.22", "H -1.38 -3.92 2.91", "H -0.96 -4.77 1.42", "H 0.29 -3.93 2.33", "H -2.07 -2.57 0.89", "H -0.40 -2.64 0.32", "H -1.27 -1.25 2.86", "H 0.38 -1.39 2.29", "H -1.89 -0.04 0.77", "H -0.68 0.81 1.76", "H 0.86 -0.51 0.10", "O 2.18 -1.41 -0.30", "O -0.53 -0.01 -4.21", "O 1.45 0.79 -2.20", "O -1.85 -1.37 -1.56", "O 0.54 -1.62 -2.32", "O -1.02 2.29 -1.69", "H 1.50 -3.26 -0.59", "O -2.64 0.67 -2.98", "H -2.57 2.05 0.17", "H 2.99 -1.39 0.22", "O 0.99 -3.99 -1.01", "Hf -0.73 -3.20 -2.06", "H -3.21 -5.37 0.17", "H -4.14 0.47 -0.61", "O -3.37 2.04 -0.36", "Hf 2.52 -1.05 -2.34", "O -1.66 -5.10 -1.67", "O -4.65 -0.28 -0.99", "Hf -2.29 0.79 -5.08", "Hf -3.61 -1.32 -2.60", "Hf -3.08 2.62 -2.30", "O -4.02 -5.32 -0.35"]}, "run_times": ["the ground state of a slab in VASP, in PBEsol and then r²SCAN and then HSE06, with its answer to a field (141 atoms): 2,938 s on 16 vCPUs (AMD EPYC).", "a core hole of a slab in VASP, in PBEsol and then r²SCAN and then HSE06, 5 runs (141 atoms): 1,669 to 2,374 s each on 16 vCPUs (AMD EPYC, Intel Xeon)."]}